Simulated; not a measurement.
{"formula": "Al4Sb3As", "space_group": "P-43m", "property": "second-order optical susceptibility", "method": {"name": "r²SCAN perturbation theory to third order, for the electrons at low frequency with the ions held, on the structure from r²SCAN+rVV10", "program": "The DFT code, with our own scripts for the figures over directions", "known_error": "In our tests on CdTe, ZnGeP₂, GaAs and ZnO, whose gaps in r²SCAN are under 1.5 eV, the largest entries were 1.2, 1.2, 1.35 and 3.2 times those measured with infrared light (ZnO's by Zu et al., arXiv:2304.14532), and a smaller entry was far rougher."}, "notes": ["The response has local fields but no excitons, and keeps r²SCAN's own gap, which is about 1.2 eV on its k-mesh, though a mesh can miss the band edges.", "d is half of χ⁽²⁾, in Voigt's notation with x, y and z along a, b and c. Symmetry, and Kleinman's at low frequency, gives the entries that aren't listed, and all change sign in the inverted crystal.", "A powder's d is Kurtz and Perry's root mean square over orientations, which ignores phase matching. The largest d is a size, without its sign.", "A direction in square brackets is a lattice vector's.", "The values leave out spin–orbit coupling.", "The remaining notes are on the crystal's structure and ground state.", "Without spin–orbit coupling, a narrow gap in r²SCAN+rVV10 of a compound of Sb, Te, Hg or Tl can be too wide as well as too narrow.", "With spin–orbit coupling a gap in r²SCAN+rVV10 is usually too narrow, so it needn't be nearer the real one than the gap without."], "structure": {"cell": {"a": 6.035}, "sites": [["Al", "4e", 0.2402, 0.2402, 0.2402], ["Sb", "3c", 0, 0.5, 0.5], ["As", "1a", 0, 0, 0]], "relaxed_in": "r²SCAN+rVV10", "starting_structure": "an ordered model of a disordered alloy, made by putting other elements into a structure from the Materials Project or the Crystallography Open Database and relaxing it with the learned potential PET-OMat"}, "values": {"powder_d_pm_per_V": 43.5, "largest_d_with_pump_and_harmonic_polarised_alike_pm_per_V": 59.4, "light_polarised_for_that_d": "along [111]", "d_pm_per_V": {"d14": -51.4}, "refractive_index": 3.129, "miller_ratio_pm_per_V": 0.064}, "ground_state": {"method": "r²SCAN+rVV10", "program": "dft", "energy_above_hull_meV_per_atom": 25, "magnetic_order": "none"}, "notes_on_the_results": {"notes": ["Miller's ratio is the powder's d over the cube of the mean linear susceptibility. The run bounds its own numerical error at 0.20 pm/V in an entry of d."]}, "run_times": {"this_property": ["r²SCAN DFPT Raman tensors and χ⁽²⁾ with their ground state (8 atoms, 4×4×4 k-mesh, 7×7×7 k-mesh for the density and further k-points of its own for the field's response): 71 s on 16 vCPUs (AMD EPYC)."]}}